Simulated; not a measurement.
{"formula": "K3La2InS6", "space_group": "C2/m", "property": "effective masses", "method": {"name": "r²SCAN+rVV10 without spin–orbit coupling or phonons, as the bare bands' conductivity masses, averaged over each edge's carriers at 300 K", "program": "The DFT code and BoltzTraP2 26.3.1", "known_error": "In our tests against HSE06 with spin–orbit coupling, r²SCAN's mean masses were 8% off for the electrons of 12 semiconductors and 13% off for the holes of nine, which were mostly too light."}, "notes": ["A carrier's mass is the harmonic mean over directions.", "The distance to the next band is the least at one k-point, among the states within 0.1 eV of the edge.", "Spin–orbit coupling on its heavy atoms can change the masses markedly.", "Coordinates of k are in the reciprocal axes of the conventional cell.", "The remaining notes are on the crystal's structure and ground state.", "The gap in r²SCAN+rVV10 is typically 20 to 30% too narrow, by our tests."], "values": {"electron_mass_mₑ": 0.82, "electron_masses_by_direction_mₑ": {"along a": 0.55, "along b": 0.57, "normal to the ab plane": 15}, "electron_density_of_states_mass_mₑ": 2.1, "effective_density_of_conduction_states_at_300_K_per_cm3": 7.8e+19, "conduction_bottom_at": "near k = (0.33, 1, −0.4)", "distance_to_the_next_conduction_band_eV": 0.91, "hole_mass_mₑ": 2.5, "hole_masses_by_direction_mₑ": {"along b": 2.0, "at 2° from a": 2.0, "at 2° from the normal to the ab plane": 4.9}, "hole_density_of_states_mass_mₑ": 3.4, "effective_density_of_valence_states_at_300_K_per_cm3": 1.6e+20, "valence_top_at": "Γ", "distance_to_the_next_valence_band_eV": 0.0}, "structure": {"cell": {"a": 7.163, "b": 12.418, "c": 7.691, "beta": 108.17}, "sites": [["K", "2a", 0, 0, 0], ["K", "4g", 0, 0.332, 0], ["La", "4h", 0, 0.1666, 0.5], ["In", "2d", 0, 0.5, 0.5], ["S", "4i", 0.2561, 0, 0.7078], ["S", "8j", 0.2266, 0.3429, 0.7086]], "relaxed_in": "r²SCAN+rVV10", "starting_structure": "a calculated one from the Alexandria database"}, "ground_state": {"method": "r²SCAN+rVV10", "program": "dft", "energy_above_hull_meV_per_atom": 48, "magnetic_order": "none"}, "run_times": {"this_property": ["r²SCAN+rVV10 single point with band energies, 5 runs (12 atoms, 30 k-points): from 15 s (bands at 55 k-points) to 37 s (bands at 320 k-points) on 16 vCPUs (Intel Xeon), summing to 2.2 min.", "r²SCAN+rVV10 single point with band energies, 2 runs (12 atoms, 30 k-points): 11 s (bands at 12 k-points) and 12 s (bands at 1 k-point) on 4 vCPUs (Intel Xeon).", "BoltzTraP2, band interpolation and Boltzmann transport (12 atoms, 8 bands, 579 irreducible k-points): 23 s on 4 vCPUs (Intel Xeon).", "Together these used 39 vCPU-minutes."]}}